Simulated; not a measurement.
{"formula": "K2CeI2Cl4", "space_group": "C2/m", "property": "orbital make-up of the electronic states", "method": {"name": "r²SCAN+rVV10, with Löwdin's projections of the states", "program": "our DFT code", "known_error": "In our tests on 61 crystals, our DFT code and VASP agreed within 0.05 eV on a centre and 1 point on a share nine times in ten, but another choice of orbitals often changes a share by 10 to 60% of itself, and typically moves a centre by 0.1 eV, or by 0.3 for an early metal's d and 0.7 for a metal's p."}, "notes": ["Our DFT code projects the states on free atoms' orbitals, made orthogonal by Löwdin's method, and our own script averages over energy, so counts and shares are approximate.", "A shell's centre is the mean energy of the middle 80% of its filled states, over all its element's atoms, and its marks are the means around their 10% and 90% points. Its count includes its share of the bonds, so a formally empty shell has one too.", "Energies are from the valence-band top, and states are counted down to −12 eV, or −17 for K 3p, Ce 5d, I 5p and Cl 3p. A shell may have gaps between its marks, so its centre is a mean and needn't be a level. Weight in a distant band can pull a mark far out, and the centre too.", "The shares of the highest filled and the lowest empty state are means over any states that are degenerate with them. Those within 0.3 eV can differ, since a flatter band nearby can outweigh that state.", "The rest of the states lies in shells that aren't named, such as most elements' outer s, or in no orbital, as between the atoms. Most metals' empty p shells aren't projected on, so their neighbours' counts and shares take in part of that weight.", "The d shell of Ce is wide enough to take in part of the neighbours' states, so its weight in the filled states can be too high.", "These states are calculated without spin–orbit coupling, which would split Ce 4f and I 5p.", "The remaining notes are on the crystal's structure and ground state.", "The gap of a halide in r²SCAN+rVV10 is typically 25 to 35% too narrow, by our tests.", "With spin–orbit coupling a gap in r²SCAN+rVV10 is usually too narrow, so it needn't be nearer the real one than the gap without."], "values": {"filled_shells": {"K 3p": {"electrons_per_atom": 6.0, "centre_eV": -12.22, "lower_mark_eV": -12.3, "upper_mark_eV": -12.2}, "Ce 5d": {"electrons_per_atom": 2.1, "centre_eV": null, "lower_mark_eV": null, "upper_mark_eV": -1.0}, "Ce 4f": {"electrons_per_atom": 1.0, "centre_eV": -0.97, "lower_mark_eV": -1.9, "upper_mark_eV": -0.1}, "I 5p": {"electrons_per_atom": 5.3, "centre_eV": -0.58, "lower_mark_eV": -1.8, "upper_mark_eV": -0.1}, "Cl 3p": {"electrons_per_atom": 5.4, "centre_eV": -1.97, "lower_mark_eV": -2.8, "upper_mark_eV": -1.1}}, "shares_within_0.3_eV_of_the_valence_band_top_percent": {"I 5p": 82, "Cl 3p": 10, "Ce 4f": 5, "Ce 5d": 2, "the rest": 1}, "shares_within_0.3_eV_of_the_conduction_band_bottom_percent": {"Ce 4f": 97, "Cl 3p": 2, "I 5p": 1}, "shares_of_the_highest_filled_state_percent": {"I 5p": 83, "Ce 4f": 12, "Cl 3p": 5, "the rest": 1}, "shares_of_the_lowest_empty_state_percent": {"Ce 4f": 100}}, "structure": {"cell": {"a": 13.233, "b": 7.354, "c": 7.836, "beta": 125.05}, "sites": [["K", "4i", 0.2444, 0, 0.7949], ["Ce", "2a", 0, 0, 0], ["I", "4i", 0.2671, 0, 0.3669], ["Cl", "8j", 0.0559, 0.248, 0.8262]], "relaxed_in": "r²SCAN+rVV10", "starting_structure": "a calculated one, made by putting other elements into a structure from the Materials Project or the Crystallography Open Database and relaxing it with the learned potential PET-OMat"}, "ground_state": {"method": "r²SCAN+rVV10", "program": "our DFT code", "energy_above_hull_meV_per_atom": 93, "magnetic_order": "none"}, "notes_on_the_results": {"notes": ["Part of Ce 5d lies far down, among the s bands, which pull its lower mark down to −13.4 eV, and can pull its centre too, which comes out at −3.52 eV, so neither is given as a value.", "The highest energy at which K 3p holds most of the states is −12.13 eV, and the next band begins 1.15 eV above that."]}, "run_times": {"this_property": ["Our DFT code, r²SCAN+rVV10 single point with density of states (9 atoms, 4×4×4 k-mesh, 9×9×9 k-mesh for the density of states): 33 s on 16 vCPUs (AMD EPYC)."]}}